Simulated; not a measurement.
{"material": "amorphous Sc₀.₉Hf₀.₁O₀.₉₄N₀.₄ on GaN", "family": "amorphous insulators on GaN and silicon carbide", "design": {"channel": "GaN", "host": "Sc", "guest": "Hf", "share": 0.1, "nitrogen": 0.3}, "what": "one cell of amorphous Sc₀.₉Hf₀.₁O₀.₉₄N₀.₄", "formula": "Hf5Sc41N19O43", "method": "Quenched from the melt with the learned potential PET-MAD, which also gave the vibrations, and relaxed with its cell in r²SCAN (our DFT code). The gap with vibrations is from one snapshot, so its difference from the gap at rest is noisy. A gap is at Γ. It passes over one filled level for every 20 anions, and up to as many empty ones that are spread over fewer than ten atoms. The optical permittivity is from r²SCAN in VASP.", "check_against_measurements": {"summary": "Barriers for holes were compared with 18 photoemission values from three groups, mostly of simple oxides on GaN. A change of insulator within one group's values was 0.63 eV off, against 1.03 eV for predicting no change, but among the metal oxides alone it was hardly better than predicting no change. Barriers for electrons failed the same check (1.6 eV off, no better than no change), and oxynitrides, the interface's own dipole and the other properties are unchecked.", "properties": {"barrier for holes": {"bar": "missed, with an error in a change of 0.63 eV, where 0.5 was allowed and predicting no change gives 1.03", "least_change_taken_as_resolved": "0.65 eV"}}, "failed": {"barrier for electrons": "an error in a change of 1.63 eV, against a bar of 0.50 and 1.60 for predicting no change"}}, "known_limit": "Against 12 measured cases on GaN and SiC, ten of this method's conduction edges were within about 0.8 eV, as often high as low. MgO's was about 3 eV too low, and that of an oxide of Al and Ti 1.5 eV too high. So a change in the barrier for electrons between insulators was no better than predicting none.", "caveats": ["By our own rule, a cell is partly crystallised if its cations' strongest Bragg peak is over half a perfect crystal's. Glassy ones have 0.15 to 0.4 of it, and some lie between.", "The hybrid's gaps of these glasses can miss those of real films by about 2 eV either way. Silica's is 9.9 eV against a measured 8.9 (Afanas'ev and Stesmans, 2000), and MgO's barriers on GaN are 2.3 eV for holes and 0.1 for electrons, against a measured 1.2 and 2.8 (Supardan and colleagues, 2019)."], "quench_ps": 13.8, "partly_crystallised": false, "gap_ev": {"r2scan": 3.043, "hse06": 3.961, "dielectric_dependent_pbe0": 4.224, "dielectric_dependent_pbe0_with_vibrations": 4.087}, "cations": {"Hf": {"anions_around": 6.0, "median_bond_angstrom": 2.142}, "Sc": {"anions_around": 5.732, "median_bond_angstrom": 2.133}}, "largest_force_left_ev_angstrom": 0.046, "structure_from_learned_potential": {"lattice_angstrom": [[11.098, 0.0, 0.0], [0.0, 11.098, 0.0], [0.0, 0.0, 11.098]], "sites_fractional": [["Sc", 0.5967, 0.0753, 0.0945], ["Hf", 0.8837, 0.0045, 0.1027], ["Sc", 0.1896, 0.9814, 0.0796], ["N", 0.7452, 0.3276, 0.2991], ["Sc", 0.6798, 0.1398, 0.5783], ["O", 0.6703, 0.2345, 0.003], ["Sc", 0.7134, 0.4271, 0.6554], ["Sc", 0.5065, 0.3168, 0.0266], ["N", 0.3783, 0.6915, 0.3092], ["O", 0.3635, 0.4501, 0.1153], ["O", 0.3896, 0.3411, 0.8837], ["Sc", 0.2273, 0.5684, 0.2503], ["O", 0.7359, 0.0711, 0.2132], ["O", 0.7057, 0.5595, 0.5228], ["O", 0.5808, 0.8134, 0.8582], ["O", 0.9526, 0.8474, 0.8772], ["Sc", 0.3603, 0.1634, 0.5295], ["Sc", 0.7417, 0.683, 0.1489], ["Hf", 0.2592, 0.818, 0.3925], ["Sc", 0.5336, 0.6394, 0.442], ["Hf", 0.2798, 0.2918, 0.2081], ["Sc", 0.4523, 0.9332, 0.8573], ["O", 0.9756, 0.5871, 0.917], ["N", 0.5638, 0.0445, 0.7047], ["Sc", 0.5646, 0.2828, 0.3376], ["N", 0.7626, 0.9999, 0.9582], ["N", 0.1864, 0.7481, 0.5698], ["Sc", 0.9856, 0.8341, 0.2933], ["Sc", 0.7758, 0.3317, 0.1144], ["O", 0.1687, 0.6099, 0.0733], ["N", 0.8628, 0.5465, 0.1832], ["O", 0.0493, 0.203, 0.8077], ["N", 0.3779, 0.3197, 0.6353], ["O", 0.1375, 0.3832, 0.9343], ["O", 0.2874, 0.111, 0.7092], ["Sc", 0.0475, 0.4966, 0.7683], ["O", 0.6186, 0.4608, 0.0669], ["Sc", 0.9641, 0.0404, 0.8195], ["O", 0.8076, 0.842, 0.2132], ["Sc", 0.6941, 0.1296, 0.8421], ["Sc", 0.0649, 0.7376, 0.9751], ["O", 0.027, 0.0522, 0.9916], ["N", 0.6136, 0.8105, 0.4777], ["O", 0.0864, 0.9285, 0.4377], ["N", 0.8338, 0.1099, 0.7049], ["Sc", 0.4581, 0.4563, 0.7504], ["Sc", 0.5018, 0.9236, 0.5764], ["O", 0.9016, 0.3793, 0.9961], ["O", 0.3763, 0.8528, 0.7093], ["O", 0.1974, 0.5079, 0.4391], ["O", 0.7529, 0.6811, 0.9626], ["Sc", 0.5683, 0.6493, 0.925], ["Sc", 0.6756, 0.933, 0.328], ["O", 0.4328, 0.5784, 0.6008], ["O", 0.967, 0.0187, 0.2719], ["N", 0.191, 0.1591, 0.1302], ["O", 0.9571, 0.4759, 0.4351], ["O", 0.7729, 0.2975, 0.5496], ["N", 0.1272, 0.4043, 0.2254], ["O", 0.0355, 0.8558, 0.1128], ["Sc", 0.9462, 0.0169, 0.5336], ["Sc", 0.2303, 0.9395, 0.6342], ["O", 0.1597, 0.7358, 0.8231], ["O", 0.2332, 0.5, 0.7585], ["Sc", 0.0927, 0.3489, 0.4208], ["Sc", 0.8534, 0.1698, 0.3276], ["Sc", 0.4105, 0.0542, 0.3022], ["N", 0.3381, 0.9687, 0.4851], ["O", 0.3339, 0.8966, 0.9984], ["O", 0.7823, 0.0361, 0.4517], ["O", 0.5373, 0.6947, 0.0977], ["O", 0.8681, 0.42, 0.7502], ["O", 0.9114, 0.7365, 0.4374], ["Sc", 0.8083, 0.51, 0.9058], ["Sc", 0.765, 0.8394, 0.8602], ["Sc", 0.2745, 0.4984, 0.9544], ["Sc", 0.0137, 0.7839, 0.7163], ["O", 0.1186, 0.7039, 0.3201], ["N", 0.0009, 0.1797, 0.4612], ["O", 0.9087, 0.1967, 0.1381], ["Sc", 0.0172, 0.4895, 0.0932], ["N", 0.2616, 0.9351, 0.2465], ["N", 0.4798, 0.4472, 0.3664], ["O", 0.4981, 0.1022, 0.9293], ["O", 0.4059, 0.5991, 0.8652], ["N", 0.5283, 0.9458, 0.2134], ["Sc", 0.3557, 0.4429, 0.4997], ["Hf", 0.7973, 0.4942, 0.3505], ["Hf", 0.0616, 0.628, 0.4866], ["Sc", 0.5062, 0.5415, 0.2014], ["N", 0.2606, 0.2263, 0.3823], ["O", 0.0903, 0.361, 0.6304], ["O", 0.639, 0.524, 0.8014], ["O", 0.8254, 0.8186, 0.6869], ["N", 0.4725, 0.2135, 0.1829], ["O", 0.6077, 0.2908, 0.7382], ["Sc", 0.2953, 0.678, 0.7117], ["Sc", 0.9322, 0.2648, 0.65], ["N", 0.5314, 0.1289, 0.4445], ["O", 0.983, 0.617, 0.6513], ["Sc", 0.0497, 0.2329, 0.0145], ["Sc", 0.132, 0.0787, 0.337], ["Sc", 0.7672, 0.7327, 0.5461], ["Sc", 0.2083, 0.2934, 0.7533], ["Sc", 0.4546, 0.1897, 0.7677], ["Sc", 0.4118, 0.8199, 0.1556], ["O", 0.6554, 0.614, 0.2963], ["O", 0.0523, 0.9613, 0.6796]]}, "structure_after_r2scan": {"lattice_angstrom": [[11.064, 0.12, 0.26], [0.12, 11.143, -0.003], [0.26, -0.003, 11.034]], "sites_fractional": [["Sc", 0.5974, 0.0736, 0.0923], ["Hf", 0.886, 0.0027, 0.1049], ["Sc", 0.1923, 0.9813, 0.0811], ["N", 0.7473, 0.332, 0.3002], ["Sc", 0.6769, 0.1497, 0.5792], ["O", 0.674, 0.233, 0.9929], ["Sc", 0.7234, 0.4304, 0.6547], ["Sc", 0.5108, 0.318, 0.0236], ["N", 0.3769, 0.6903, 0.3124], ["O", 0.3665, 0.4499, 0.115], ["O", 0.3942, 0.3444, 0.883], ["Sc", 0.2283, 0.5652, 0.2469], ["O", 0.7321, 0.082, 0.2139], ["O", 0.7048, 0.5633, 0.5241], ["O", 0.5854, 0.8143, 0.8553], ["O", 0.9497, 0.8417, 0.8783], ["Sc", 0.3504, 0.1669, 0.5289], ["Sc", 0.7393, 0.692, 0.1508], ["Hf", 0.2521, 0.8162, 0.3989], ["Sc", 0.5313, 0.6455, 0.4414], ["Hf", 0.2792, 0.2869, 0.2008], ["Sc", 0.4568, 0.9357, 0.8554], ["O", 0.9772, 0.5843, 0.9187], ["N", 0.5666, 0.0464, 0.7053], ["Sc", 0.5647, 0.2795, 0.3354], ["N", 0.7661, 0.9997, 0.958], ["N", 0.1834, 0.745, 0.5738], ["Sc", 0.9817, 0.8305, 0.2936], ["Sc", 0.774, 0.315, 0.1133], ["O", 0.1688, 0.6058, 0.0705], ["N", 0.8713, 0.5684, 0.1904], ["O", 0.0444, 0.2008, 0.807], ["N", 0.374, 0.3198, 0.6338], ["O", 0.1396, 0.378, 0.9261], ["O", 0.2903, 0.112, 0.7173], ["Sc", 0.0435, 0.4935, 0.7683], ["O", 0.6288, 0.4555, 0.0648], ["Sc", 0.9609, 0.0393, 0.8241], ["O", 0.8048, 0.8502, 0.2161], ["Sc", 0.6915, 0.1235, 0.8404], ["Sc", 0.0642, 0.7357, 0.9747], ["O", 0.0316, 0.0461, 0.9897], ["N", 0.6112, 0.8143, 0.4768], ["O", 0.0682, 0.9159, 0.4373], ["N", 0.8336, 0.1081, 0.7026], ["Sc", 0.4654, 0.4543, 0.7455], ["Sc", 0.5003, 0.9372, 0.5711], ["O", 0.9025, 0.3811, 0.0049], ["O", 0.3846, 0.8542, 0.7084], ["O", 0.1943, 0.5044, 0.4348], ["O", 0.7515, 0.6796, 0.9615], ["Sc", 0.5666, 0.6517, 0.9222], ["Sc", 0.672, 0.9437, 0.3305], ["O", 0.4338, 0.5783, 0.5999], ["O", 0.9722, 0.021, 0.2674], ["N", 0.2004, 0.1631, 0.1079], ["O", 0.955, 0.4737, 0.4378], ["O", 0.7815, 0.2976, 0.5488], ["N", 0.1271, 0.4024, 0.2253], ["O", 0.0365, 0.8533, 0.1131], ["Sc", 0.9313, 0.0081, 0.5482], ["Sc", 0.2349, 0.9427, 0.6518], ["O", 0.1667, 0.7565, 0.8248], ["O", 0.229, 0.5091, 0.7587], ["Sc", 0.0934, 0.3456, 0.4182], ["Sc", 0.8573, 0.1703, 0.3327], ["Sc", 0.4042, 0.0542, 0.3037], ["N", 0.3252, 0.9728, 0.4895], ["O", 0.3416, 0.8957, 0.0012], ["O", 0.7795, 0.0397, 0.4526], ["O", 0.5375, 0.6914, 0.0977], ["O", 0.8694, 0.4155, 0.7558], ["O", 0.9026, 0.7257, 0.4326], ["Sc", 0.8035, 0.5057, 0.9142], ["Sc", 0.7687, 0.8382, 0.8582], ["Sc", 0.2757, 0.4939, 0.9509], ["Sc", 0.0221, 0.7844, 0.7131], ["O", 0.1196, 0.703, 0.3215], ["N", 0.0001, 0.1742, 0.4659], ["O", 0.9115, 0.1918, 0.1353], ["Sc", 0.0157, 0.4911, 0.0956], ["N", 0.2601, 0.9368, 0.2505], ["N", 0.478, 0.4425, 0.3658], ["O", 0.5016, 0.1052, 0.9292], ["O", 0.4068, 0.5971, 0.8629], ["N", 0.529, 0.9451, 0.2126], ["Sc", 0.3516, 0.4492, 0.503], ["Hf", 0.7979, 0.4991, 0.3502], ["Hf", 0.0544, 0.6232, 0.4845], ["Sc", 0.5089, 0.5373, 0.202], ["N", 0.258, 0.2178, 0.3749], ["O", 0.0944, 0.3582, 0.6286], ["O", 0.6417, 0.523, 0.8022], ["O", 0.8346, 0.8333, 0.6767], ["N", 0.4766, 0.2147, 0.1813], ["O", 0.602, 0.2974, 0.7227], ["Sc", 0.2985, 0.6795, 0.7131], ["Sc", 0.9367, 0.2597, 0.6491], ["N", 0.5275, 0.1218, 0.4468], ["O", 0.9791, 0.618, 0.6553], ["Sc", 0.0528, 0.2291, 0.0102], ["Sc", 0.1266, 0.0684, 0.3514], ["Sc", 0.7625, 0.736, 0.5499], ["Sc", 0.2047, 0.2929, 0.7552], ["Sc", 0.4532, 0.1921, 0.7669], ["Sc", 0.4134, 0.82, 0.1584], ["O", 0.6512, 0.6121, 0.295], ["O", 0.0537, 0.964, 0.6819]]}, "run_times": ["r²SCAN and HSE06 on the channel's crystal in our DFT code (4 atoms): 11 s on 16 vCPUs (Intel Xeon).", "melt, quench and vibrations of the glass with PET-MAD, 6 runs (108 atoms): 833 to 1,742 s each on 4 vCPUs (AMD EPYC, Intel Xeon).", "r²SCAN relaxation of the glass in our DFT code, 6 runs (108 atoms): 152 to 447 s each on 16 vCPUs (Intel Xeon).", "levels of the glass in our DFT code, once with HSE06 and twice with dielectric-dependent PBE0, 6 runs (108 atoms): 339 to 710 s each on 16 vCPUs (Intel Xeon).", "melt and quench of the insulator on the channel with PET-MAD, 10 runs (291 atoms): 567 to 2,754 s each on 16 vCPUs (AMD EPYC, Intel Xeon).", "r²SCAN relaxation of the stack in our DFT code, 10 runs (381 atoms): 418 to 857 s each on 16 vCPUs (Intel Xeon)."]}